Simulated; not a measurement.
{"series": "Ions by the loss of CO from Ru(CO)3X, in the gas", "what_changes": "the ligand X", "about": "These values are gathered from the members' own records, and the series may have further members that aren't given here. A pair of members is compared in the methods that have both. The methods disagree on it if two put it in opposite orders, each by more than any stated margin, and it's otherwise too close to tell if one is within that margin. Signs are counted likewise. A percentage is null where the mean size is within the margin. Agreement between methods doesn't show that they're right.", "quantities": [{"quantity": "the threshold at 0 K of dissociative ionisation, in eV", "methods_and_checks": ["A threshold is the least energy that an electron has to bring for the parts at rest, with no barrier or resonance calculated, and a negative one means that the step gives out energy. Single points in PySCF, in a triple-zeta basis with diffuse functions (quadruple zeta for CCSD(T)), on ωB97X-D3(BJ) structures, with a shared spin–orbit shift and, unless the value is vertical, zero-point energy. A member may never have been made. Each ion has the lowest form that any start reached. Other isomers weren't searched for, and may lie lower. The check that follows covers only the members that are marked as within it. On 16 measured thresholds of dissociative ionisation (of halomethanes, three hydrides and three carbonyls), ωB97M-V is off by a mean of 0.25 eV (2.1%), which passes the limit of 3% that was set beforehand, as do its trends."], "members": [{"member": "e⁻ + Ru(allyl)(CO)3 → Ru(allyl)(CO)2⁺ + CO + 2 e⁻ (X = allyl, allyl)", "note": "ωB97M-V lies 0.31 eV outside the other functionals' range for this value, so the main value is unsure. In smaller compounds of transition metals where it did so, CCSD(T) usually lay towards the others.", "ωB97M-V": 8.22, "PBE0-D3(BJ)": 8.54, "r²SCAN-D4": 8.73, "B2GP-PLYP-D3(BJ)": 8.57}, {"member": "e⁻ + RuH(CO)3 → RuH(CO)2⁺ + CO + 2 e⁻ (X = H)", "ωB97M-V": 8.84, "PBE0-D3(BJ)": 9.16, "r²SCAN-D4": 9.28, "B2GP-PLYP-D3(BJ)": 9.11, "CCSD(T)": 8.89}, {"member": "e⁻ + RuF(CO)3 → RuF(CO)2⁺ + CO + 2 e⁻ (X = F)", "note": "The triplet of RuF(CO)2⁺ lies too close to its singlet to be sure of its spin.", "ωB97M-V": 10.01, "PBE0-D3(BJ)": 10.36, "r²SCAN-D4": 10.45, "B2GP-PLYP-D3(BJ)": 10.47, "CCSD(T)": 10.25}, {"member": "e⁻ + RuBr(CO)3 → RuBr(CO)2⁺ + CO + 2 e⁻ (X = Br)", "ωB97M-V": 9.8, "PBE0-D3(BJ)": 10.04, "r²SCAN-D4": 10.07, "B2GP-PLYP-D3(BJ)": 10.01, "CCSD(T)": 9.86}, {"member": "e⁻ + RuI(CO)3 → RuI(CO)2⁺ + CO + 2 e⁻ (X = I)", "ωB97M-V": 9.64, "PBE0-D3(BJ)": 9.84, "r²SCAN-D4": 9.84, "B2GP-PLYP-D3(BJ)": 9.72, "CCSD(T)": 9.59}], "agreement": {"margin": 0.05, "all methods": {"on_each_member's_sign": {"agree": 5, "disagree": 0}, "on_each_pair's_order": {"agree": 10, "disagree": 0}}, "PBE0-D3(BJ) against ωB97M-V": {"on_each_member's_sign": {"agree": 5, "disagree": 0}, "on_each_pair's_order": {"agree": 10, "disagree": 0}, "mean_difference": 0.286, "mean_absolute_difference_as_percent_of_the_mean_size": 3.1, "mean_absolute_difference_in_changes_between_members_as_percent_of_their_mean_size": 8.4}, "r²SCAN-D4 against ωB97M-V": {"on_each_member's_sign": {"agree": 5, "disagree": 0}, "on_each_pair's_order": {"agree": 10, "disagree": 0}, "mean_difference": 0.372, "mean_absolute_difference_as_percent_of_the_mean_size": 4.0, "mean_absolute_difference_in_changes_between_members_as_percent_of_their_mean_size": 17.4}, "B2GP-PLYP-D3(BJ) against ωB97M-V": {"on_each_member's_sign": {"agree": 5, "disagree": 0}, "on_each_pair's_order": {"agree": 10, "disagree": 0}, "mean_difference": 0.274, "mean_absolute_difference_as_percent_of_the_mean_size": 2.9, "mean_absolute_difference_in_changes_between_members_as_percent_of_their_mean_size": 19.8}, "CCSD(T) against ωB97M-V": {"on_each_member's_sign": {"agree": 4, "disagree": 0}, "on_each_pair's_order": {"agree": 6, "disagree": 0}, "mean_difference": 0.075, "mean_absolute_difference_as_percent_of_the_mean_size": 1.0, "mean_absolute_difference_in_changes_between_members_as_percent_of_their_mean_size": 24.0}}}, {"quantity": "the threshold at 0 K of dissociative attachment, with the electron on what remains, in eV", "methods_and_checks": ["A threshold is the least energy that an electron has to bring for the parts at rest, with no barrier or resonance calculated, and a negative one means that the step gives out energy. Single points in PySCF, in a triple-zeta basis with diffuse functions (quadruple zeta for CCSD(T)), on ωB97X-D3(BJ) structures, with a shared spin–orbit shift and, unless the value is vertical, zero-point energy. A member may never have been made. Each ion has the lowest form that any start reached. Other isomers weren't searched for, and may lie lower. Thresholds of attachment aren't checked against measurements."], "members": [{"member": "e⁻ + Ru(allyl)(CO)3 → Ru(allyl)(CO)2⁻ + CO (X = allyl, allyl)", "ωB97M-V": -0.54, "PBE0-D3(BJ)": -0.44, "r²SCAN-D4": -0.42, "B2GP-PLYP-D3(BJ)": -0.88}, {"member": "e⁻ + RuH(CO)3 → RuH(CO)2⁻ + CO (X = H)", "note": "ωB97M-V is 0.40 eV from CCSD(T) for this value, so the main value is unsure.", "ωB97M-V": -0.02, "PBE0-D3(BJ)": 0.05, "r²SCAN-D4": -0.02, "B2GP-PLYP-D3(BJ)": -0.5, "CCSD(T)": -0.42}, {"member": "e⁻ + RuF(CO)3 → RuF(CO)2⁻ + CO (X = F)", "note": "ωB97M-V is 0.42 eV from CCSD(T) for this value, so the main value is unsure.", "ωB97M-V": -1.32, "PBE0-D3(BJ)": -1.32, "r²SCAN-D4": -1.38, "B2GP-PLYP-D3(BJ)": -1.9, "CCSD(T)": -1.74}, {"member": "e⁻ + RuBr(CO)3 → RuBr(CO)2⁻ + CO (X = Br)", "note": "ωB97M-V is 0.40 eV from CCSD(T) for this value, so the main value is unsure.", "ωB97M-V": -1.34, "PBE0-D3(BJ)": -1.3, "r²SCAN-D4": -1.39, "B2GP-PLYP-D3(BJ)": -1.86, "CCSD(T)": -1.74}, {"member": "e⁻ + RuI(CO)3 → RuI(CO)2⁻ + CO (X = I)", "note": "ωB97M-V is 0.39 eV from CCSD(T) for this value, so the main value is unsure.", "ωB97M-V": -1.31, "PBE0-D3(BJ)": -1.23, "r²SCAN-D4": -1.33, "B2GP-PLYP-D3(BJ)": -1.78, "CCSD(T)": -1.69}], "agreement": {"margin": 0.05, "all methods": {"on_each_member's_sign": {"agree": 4, "disagree": 0, "too_close_to_tell": 1}, "on_each_pair's_order": {"agree": 7, "disagree": 0, "too_close_to_tell": 3}}, "PBE0-D3(BJ) against ωB97M-V": {"on_each_member's_sign": {"agree": 4, "disagree": 0, "too_close_to_tell": 1}, "on_each_pair's_order": {"agree": 7, "disagree": 0, "too_close_to_tell": 3}, "mean_difference": 0.058, "mean_absolute_difference_as_percent_of_the_mean_size": 6.4, "mean_absolute_difference_in_changes_between_members_as_percent_of_their_mean_size": 7.0}, "r²SCAN-D4 against ωB97M-V": {"on_each_member's_sign": {"agree": 4, "disagree": 0, "too_close_to_tell": 1}, "on_each_pair's_order": {"agree": 7, "disagree": 0, "too_close_to_tell": 3}, "mean_difference": -0.002, "mean_absolute_difference_as_percent_of_the_mean_size": 5.5, "mean_absolute_difference_in_changes_between_members_as_percent_of_their_mean_size": 12.0}, "B2GP-PLYP-D3(BJ) against ωB97M-V": {"on_each_member's_sign": {"agree": 4, "disagree": 0, "too_close_to_tell": 1}, "on_each_pair's_order": {"agree": 7, "disagree": 0, "too_close_to_tell": 3}, "mean_difference": -0.478, "mean_absolute_difference_as_percent_of_the_mean_size": 52.8, "mean_absolute_difference_in_changes_between_members_as_percent_of_their_mean_size": 15.5}, "CCSD(T) against ωB97M-V": {"on_each_member's_sign": {"agree": 3, "disagree": 0, "too_close_to_tell": 1}, "on_each_pair's_order": {"agree": 3, "disagree": 0, "too_close_to_tell": 3}, "mean_difference": -0.4, "mean_absolute_difference_as_percent_of_the_mean_size": 40.1, "mean_absolute_difference_in_changes_between_members_as_percent_of_their_mean_size": 3.0}}}]}